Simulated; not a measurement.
{"formula": "ScFe3Si2", "space_group": "P6/mmm", "property": "magnetic moments under pressure", "method": {"name": "r²SCAN, from cells of slightly less and more volume with the shape and atoms relaxed, at 0 K", "program": "dft", "known_error": "In our tests of r²SCAN on three strongly magnetic metals, the net moment's fall with pressure was within 12% of the measured one in two of them, but three times too small in YFe₂, and in 29 crystals whose d ln m/d ln V was 1 or more, another meta-GGA found no magnetic order in half, and typically differed by a factor of two in the rest."}, "notes": ["The remaining notes are on the crystal's structure and ground state.", "r²SCAN puts the magnetic metals Cr, Fe and Co too low in energy beside many of their compounds, so one that has been made can seem unstable, most of all where that element is among its competing phases.", "r²SCAN can give a metal moments that are too large, or that the real one lacks, and can choose the wrong order."], "structure": {"cell": {"a": 4.954, "c": 3.79}, "sites": [["Sc", "1a", 0, 0, 0], ["Fe", "3g", 0.5, 0, 0.5], ["Si", "2c", "1/3", "2/3", 0]], "relaxed_in": "r²SCAN", "starting_structure": "a calculated one from the Alexandria database"}, "values": {"log_moment_slope_with_log_volume": 1.23, "hydrostatic_bulk_modulus_GPa": 150}, "ground_state": {"method": "r²SCAN", "program": "dft", "energy_above_hull_meV_per_atom": 5, "magnetic_order": "antiferromagnetic"}, "notes_on_the_results": {"notes": ["With 2% less and more volume (steps of 0.02 in ln V), and the shape and atoms relaxed, in the same magnetic order, the pressure changes by +3.15 and −2.86 GPa, which is a bulk modulus of 150 GPa. Each 1% of volume changes a by 0.36% and c by 0.28%.", "The integral of the spin density's size, which is 1.27 μB per atom, changes by −2.47% when squeezed and by +2.47% when stretched, so d ln m/d ln V is 1.23."]}, "run_times": {"this_property": ["r²SCAN relaxation in a fixed cell, 5 runs (12 atoms, 700 k-points, spin-polarised, 1 step): 16 to 19 s each on 16 vCPUs (Intel Xeon), summing to 88 s."]}}